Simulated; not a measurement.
{"material": "amorphous Si₅₅B₄₅ oxynitride with 55% N", "nominal_atomic_percent": {"B": 18.81, "N": 32.01, "O": 26.19, "Si": 22.99}, "how_its_cells_were_made": "The learned potential PET-MAD-S 1.6 cooled 6 melts of about 102 atoms (starting temperature 3700 to 4000 K) at 100 to 110 K/ps, with its pressure corrected to DFT's, to 45% of their starting temperature, and then to 300 K in a few ps. VASP, in r²SCAN+rVV10 without spin, then relaxed each glass's atoms and volume at 0 K. Springs kept the hot anions from pairing. So fast a quench leaves more disorder than a real glass has, and the composition may really crystallise or unmix.", "caution": "Some of these results are doubtful; see the notes after them.", "cell": "Number 1 of 6. One cell's values scatter about the glass's.", "atoms_in_the_cell": {"B": 19, "N": 33, "O": 27, "Si": 24}, "structure": {"method": "A learned potential's quench, last relaxed in r²SCAN+rVV10 by our DFT code.", "cubic_cell_side_angstrom": 10.551, "positions_angstrom": {"B": [[9.38, 4.14, 9.08], [4.02, 6.89, 4.85], [6.33, 7.37, 4.82], [2.74, 1.67, 8.43], [9.3, 8.21, 7.81], [7.26, 8.57, 10.54], [3.27, 1.8, 3.9], [7.16, 5.34, 3.24], [1.82, 6.83, 9.87], [9.39, 4.69, 2.81], [5.53, 8.71, 8.95], [7.43, 0.64, 10.28], [8.19, 4.66, 0.73], [7.26, 1.18, 4.38], [6.07, 9.27, 6.57], [2.95, 5.44, 8.09], [5.35, 0.96, 3.02], [2.64, 7.89, 2.87], [1.01, 1.01, 3.82]], "N": [[0.28, 2.25, 3.43], [2.32, 8.97, 1.92], [2.47, 4.26, 7.37], [2.39, 8.08, 9.72], [1.89, 6.64, 2.77], [6.12, 8.87, 5.1], [1.63, 1.31, 7.52], [8.35, 0.52, 5.02], [0.58, 0.0, 4.65], [3.98, 1.2, 7.8], [0.03, 3.39, 8.74], [2.37, 1.0, 3.24], [3.72, 7.95, 3.89], [2.63, 2.62, 9.5], [6.43, 1.48, 9.59], [1.71, 4.16, 4.58], [6.54, 0.03, 7.12], [6.79, 0.88, 3.01], [5.28, 6.61, 5.47], [9.26, 10.51, 2.37], [6.22, 4.27, 3.48], [4.55, 2.16, 3.32], [0.53, 7.04, 0.34], [5.53, 8.37, 7.54], [7.31, 6.61, 4.0], [7.16, 9.96, 0.46], [4.65, 10.24, 2.91], [2.09, 5.53, 9.3], [8.18, 5.08, 2.15], [4.82, 3.21, 0.8], [8.85, 9.19, 7.16], [0.1, 4.61, 2.05], [9.12, 5.13, 10.22]], "O": [[3.99, 6.22, 7.84], [3.78, 4.79, 2.85], [7.33, 3.66, 0.39], [0.37, 9.93, 0.22], [8.73, 1.06, 10.42], [7.41, 8.6, 2.54], [9.73, 7.17, 8.5], [2.92, 2.08, 5.33], [5.02, 9.89, 9.31], [10.46, 2.92, 6.09], [8.44, 7.84, 0.14], [3.69, 10.17, 5.55], [5.76, 3.85, 8.75], [6.26, 7.94, 9.84], [9.75, 7.09, 2.57], [4.5, 3.87, 5.59], [6.47, 2.03, 5.12], [9.22, 1.21, 7.57], [9.45, 4.43, 4.17], [9.22, 8.65, 4.43], [8.34, 3.93, 8.25], [3.32, 0.81, 0.77], [6.68, 6.07, 7.83], [2.27, 3.23, 1.5], [6.94, 4.19, 6.19], [3.02, 6.01, 5.12], [0.23, 1.89, 0.88]], "Si": [[5.5, 0.61, 8.4], [6.92, 4.47, 7.76], [8.49, 7.72, 3.37], [7.59, 10.16, 2.11], [1.46, 8.71, 0.39], [9.6, 10.23, 4.14], [9.5, 6.8, 10.09], [6.0, 3.57, 5.05], [2.91, 3.84, 5.81], [2.97, 0.78, 6.44], [0.46, 6.3, 1.92], [9.93, 0.51, 0.89], [6.07, 3.06, 10.15], [5.35, 6.74, 7.17], [0.02, 2.1, 7.48], [3.13, 10.48, 2.13], [0.15, 3.44, 4.61], [4.6, 9.35, 4.37], [2.51, 5.35, 3.69], [4.91, 3.66, 2.51], [0.73, 2.99, 1.95], [8.26, 0.17, 6.72], [1.65, 3.91, 8.89], [3.27, 2.43, 0.5]]}}, "density": {"method": "The volume that VASP's r²SCAN+rVV10 gave after the learned potential's quench.", "known_error": "It was 4% from the measured density (root mean square) in 45 oxide glasses and dense films.", "g_per_cm3": 2.51}, "thermal_conductivity": {"method": "Calculated by the harmonic theory of Allen and Feldman, in r²SCAN+rVV10 without spin, by our plane-wave PAW DFT code. That relaxed the cell's atoms again at its volume, to 0.003 eV/Å, and found its force constants by perturbation theory, at 500 eV and Γ. They were interpolated to 4×4×4 wavevectors, with the long-ranged forces of the Born charges. A mode's diffusivity sums its couplings to the others by the heat flux, and we gave that sum's delta function a Gaussian's standard deviation of 1.9 meV, which is four spacings of the lower half of the modes. The modes have Bose–Einstein statistics, and the structure is frozen at every temperature. Anharmonicity, the long free paths of sound waves, any electrons' heat and a film's interfaces are left out.", "known_error": "It usually reads low, and it failed its check on films. For about 55 bulk oxide glasses at room temperature, it gave a median 0.8 of the measured value, and 0.65 to 1.1 for eight in ten. About a quarter of those were measured as diffusivities, which we multiplied by our own heat capacities. For 19 oxide and nitride films the median was 0.8 too, but that range was 0.5 to 1.6, and it predicted the changes between one laboratory's films no better than assuming none. In–Zn and In–Ga–Zn oxides read 0.45 to 0.75, and no oxide of Hf or Zr could be checked. Other temperatures are nearly unchecked, and the cold values can be much lower still, as Si₃N₄'s was at 100 K.", "at_300_k_w_per_m_k": 1.09, "along_x_y_and_z_at_300_k_w_per_m_k": [1.08, 1.16, 1.02], "by_temperature_w_per_m_k": {"100 K": 0.407, "150 K": 0.642, "200 K": 0.829, "250 K": 0.973, "300 K": 1.09, "400 K": 1.25, "500 K": 1.35, "600 K": 1.42}}, "dielectric_response": {"method": "Perturbation theory in r²SCAN+rVV10 by our DFT code, on a shifted 2×2×2 mesh, with the ions' part from the harmonic modes at Γ. One soft mode can dominate that part in a cell.", "known_error": "These weren't themselves checked against measurements. In 356 oxide cells both constants were a median 2% above those of a method in VASP, whose static constant erred by about 25% against measured oxides. That one was 1.6 to 1.8 times too high for five of nine films with much La or Zr, and only 0.4 to 0.6 of the four highest measured constants, those of Nb₂O₅, SrTa₂O₆, LaLuO₃ and a bismuth borate.", "electronic_dielectric_constant": 3.09, "static_dielectric_constant": 5.86, "mean_born_charges_e": {"B": 2.04, "N": -2.11, "O": -1.84, "Si": 3.36}}, "notes_on_the_results": {"caution": ["In this cell, as last relaxed in r²SCAN+rVV10 by our DFT code, boron has only two neighbours within 2 Å at 1 of 19 sites. The learned potential's fast quench often leaves such atoms, which a real glass needn't have. In r²SCAN+rVV10, cells with them typically have a harmonic mode at 1,800 to 2,100 cm⁻¹, which cells without them lack."]}, "run_times": ["r²SCAN+rVV10 relaxation, perturbation theory with a field and Allen–Feldman sums in our DFT code (103 atoms): 390 s on 16 vCPUs (AMD EPYC)."]}